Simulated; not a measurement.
{"formula": "Hf2TiPd", "space_group": "P4/mmm", "property": "relaxed structure and formation energy", "method": {"name": "r²SCAN", "program": "dft", "known_error": "On alloys and other crystals with few anions or none in our tests, it missed measured formation enthalpies by 0.05 eV per atom and volumes by 1.5% on average. Its competing phases and elements may have used any of our builds. Put on one zero, their energies agreed within 0.13 meV per atom in nine of ten, but about one magnetic run in fifty ended in another state."}, "notes": ["A learned potential took the relaxation's first steps, and DFT finished it. No distortion of lower symmetry was looked for, except any that an order of spins or orbitals brings, so the crystal may be unstable against one.", "The values with spin–orbit coupling rest on a further run, with no atom moved and the spins started along c. All the others leave it out.", "The hull is built from a list of measured and predicted phases of these elements, in the same method. Most of those were relaxed by a learned potential and then loosely by DFT, which in a few left the potential's cell as it was.", "In our tests the cohesive energies of 22 transition metals missed by 0.4 eV per atom on average, and a compound carries its elements' errors in proportion.", "The states at the Fermi level are averaged over about 0.1 eV.", "The formation energy is relative to hcp Hf, ω-Ti (lower in r²SCAN than its usual form) and fcc Pd (ferromagnetic in r²SCAN, unlike the real metal; the moments lower that metal by about 10 meV per Pd atom).", "Our list of phases has no other structure of this formula, so none was compared.", "r²SCAN can give a metal moments that are too large, or that the real one lacks, and can choose the wrong order."], "values": {"formation_energy_eV_per_atom": -0.345, "energy_above_hull_meV_per_atom": 41, "cohesive_energy_eV_per_atom": 5.72, "band_gap_eV": 0.0, "states_at_fermi_level_per_eV_per_atom": 0.74, "unenhanced_sommerfeld_coefficient_mJ_per_K2_per_mol_of_atoms": 1.74, "density_g_per_cm3": 11.26, "volume_Å3_per_atom": 18.85, "magnetic_order": "antiferromagnetic", "kind_of_order_is_decided_in_this_method": true, "net_moment_μB_per_formula_unit": 0.0, "formation_energy_with_spin_orbit_eV_per_atom": -0.351, "band_gap_with_spin_orbit_eV": 0.0, "states_at_fermi_level_with_spin_orbit_per_eV_per_atom": 0.75, "dimensions_of_bonding": 3, "is_polar": false, "nearest_neighbours_Å": {"Hf–Pd": 2.88, "Hf–Ti": 2.92}, "neighbours": {"Hf": "4 Pd at 2.88 Å, 4 Ti at 2.92 Å and 6 Hf (1 at 3.28, 4 at 3.36 and 1 at 3.42 Å)", "Ti": "8 Hf at 2.92 Å, 2 Pd at 3.35 Å and 4 Ti at 3.36 Å", "Pd": "8 Hf at 2.88 Å, 2 Ti at 3.35 Å and 4 Pd at 3.36 Å"}, "lowest_mixture_of_other_formulas": [{"formula": "Hf2Pd", "space_group": "I4/mmm", "share_of_atoms": 0.75, "formation_energy_eV_per_atom": -0.514, "structure_is_from": "the Materials Project"}, {"formula": "Ti", "share_of_atoms": 0.25}], "energy_above_that_mixture_meV_per_atom": 41}, "structure": {"cell": {"a": 3.356, "c": 6.698}, "sites": [["Hf", "2g", 0, 0, 0.2552], ["Ti", "1c", 0.5, 0.5, 0], ["Pd", "1d", 0.5, 0.5, 0.5]], "relaxed_in": "r²SCAN", "before_relaxation": {"source": "a calculated one from the Alexandria database", "space_group": "P4/mmm", "cell": {"a": 3.273, "c": 7.028}, "sites": [["Hf", "2g", 0, 0, 0.2553], ["Ti", "1c", 0.5, 0.5, 0], ["Pd", "1d", 0.5, 0.5, 0.5]]}}, "run_times": {"relaxation_and_ground_state": ["The learned potential PET-MAD, first guess at the structure, which DFT may not use (4 atoms): 15 s on 4 vCPUs (AMD EPYC).", "r²SCAN single point, 27 runs: from 6 s (4 atoms, 128 k-points, spin-polarised) to 34 s (8 atoms, 216 k-points, spin-polarised, light settings) on 4 vCPUs (AMD EPYC), summing to 5.9 min.", "r²SCAN single point (8 atoms, 1,400 k-points, spin-polarised): 26 s on 16 vCPUs (AMD EPYC).", "r²SCAN relaxation, 3 runs (4 atoms, 486 k-points, 5 steps): from 14 s to 21 s (spin-polarised) on 4 vCPUs (AMD EPYC), summing to 52 s.", "r²SCAN relaxation, 2 runs: 17 s (4 atoms, 2,800 k-points, 6 steps) and 24 s (8 atoms, 256 k-points, spin-polarised, 8 steps) on 16 vCPUs (AMD EPYC).", "r²SCAN single point with band energies (8 atoms, 1,400 k-points, bands at 157 k-points, spin-polarised): 34 s on 16 vCPUs (AMD EPYC).", "r²SCAN single point with density of states (8 atoms, 108 k-points, 864-point k-mesh for the density of states, spin-polarised): 24 s on 4 vCPUs (AMD EPYC).", "r²SCAN+SOC single point with density of states (8 atoms, 108 k-points, 864-point k-mesh for the density of states): 31 s on 16 vCPUs (AMD EPYC).", "Together these used 65 vCPU-minutes."]}}